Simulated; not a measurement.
{"formula": "Li4MnHfO6", "space_group": "C2", "property": "Bader charges", "method": {"name": "r²SCAN+U (U = 1.7 eV on Mn), with Bader's analysis of the density", "program": "our DFT code", "known_error": "In our tests on over 100 crystals, our DFT code's and VASP's mean charges of an element differed by 0.01 e in the median, and by about 0.3 e at most, in perchlorates, where our DFT code's match a calculation with all the electrons."}, "notes": ["A Bader charge is not an oxidation state: in a salt it's usually smaller, and in an alloy it also counts how the atoms share the space.", "Our own script averages the atoms' charges, and gives any maximum of the density on a bond between two like atoms of a non-metal or metalloid to those atoms.", "The values leave out spin–orbit coupling.", "The remaining notes are on the crystal's structure and ground state.", "In our tests on oxides, the gap in r²SCAN with a U missed measured ones by 0.5 eV on average, and was about as often too wide as too narrow.", "r²SCAN+U can choose the wrong magnetic order, or give one to a crystal that really has none."], "caution": "The crystal's structure or ground state is in some doubt; see the notes after the results.", "values": {"mean_charges_e": {"Li": 0.9, "Mn": 1.96, "Hf": 2.64, "O": -1.37}, "mean_basin_volumes_Å3": {"Li": 3.0, "Mn": 6.6, "Hf": 9.7, "O": 13.7}}, "structure": {"cell": {"a": 5.123, "b": 8.957, "c": 5.085, "beta": 108.61}, "sites": [["Li", "2a", 0, 0, 0], ["Li", "2a", 0, 0.2999, 0], ["Li", "2a", 0, 0.6795, 0], ["Li", "2b", 0, 0.8291, 0.5], ["Mn", "2b", 0, 0.162, 0.5], ["Hf", "2b", 0, 0.4946, 0.5], ["O", "4c", 0.2198, 0.3191, 0.7324], ["O", "4c", 0.2353, 0.1574, 0.2727], ["O", "4c", 0.2324, 0.0141, 0.7292]], "relaxed_in": "r²SCAN+U (U = 1.7 eV on Mn)", "starting_structure": "a calculated one from the Open Quantum Materials Database"}, "ground_state": {"method": "r²SCAN+U", "program": "our DFT code", "energy_above_hull_meV_per_atom": 31, "magnetic_order": "ferromagnetic", "kind_of_order_is_decided_in_this_method": false}, "notes_on_the_results": {"notes": ["The remaining notes are on the crystal's structure and ground state.", "The magnetic order is undecided, since the lowest states are too close to rank with confidence.", "The gap depends on the order: in r²SCAN+U and on the same k-points, another state, with opposed spins and no net moment, has a gap that is 0.27 eV wider."]}, "run_times": {"this_property": ["Our DFT code, r²SCAN+U single point with Bader charges (12 atoms, 8×8×8 k-mesh, spin-polarised): 25 s on 16 vCPUs (AMD EPYC)."]}}